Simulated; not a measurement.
{"formula": "Ba2YNbO6", "space_group": "C2/m", "property": "orbital make-up of the electronic states", "method": {"name": "r²SCAN, with Löwdin's projections of the states", "program": "our DFT code", "known_error": "In our tests on 61 crystals, our DFT code and VASP agreed within 0.05 eV on a centre and 1 point on a share nine times in ten, but another choice of orbitals often changes a share by 10 to 60% of itself, and typically moves a centre by 0.1 eV, or by 0.3 for an early metal's d and 0.7 for a metal's p."}, "notes": ["Our DFT code projects the states on free atoms' orbitals, made orthogonal by Löwdin's method, and our own script averages over energy, so counts and shares are approximate.", "A shell's centre is the mean energy of the middle 80% of its filled states, over all its element's atoms, and its marks are the means around their 10% and 90% points. Its count includes its share of the bonds, so a formally empty shell has one too.", "What a shell has below the lowest energy that is counted, as in the 2s bands of N, O and F, is left out, so its count can be short.", "Energies are from the valence-band top, and states are counted down to −12 eV, or −17 for Ba 5p. A shell may have gaps between its marks, so its centre is a mean and needn't be a level. Weight in a distant band can pull a mark far out, and the centre too.", "The shares of the highest filled and the lowest empty state are means over any states that are degenerate with them. Those within 0.3 eV can differ, since a flatter band nearby can outweigh that state.", "The rest of the states lies in shells that aren't named, such as most elements' outer s, or in no orbital, as between the atoms. Most metals' empty p shells aren't projected on, so their neighbours' counts and shares take in part of that weight.", "The empty d shell of Ba is projected on for the shares, and not for the counts.", "The d shells of Ba and Y are wide enough to take in part of the neighbours' states, so their weight in the filled states can be too high.", "These states are calculated without spin–orbit coupling, which would split Ba 5p.", "The remaining notes are on the crystal's structure and ground state.", "In a wide-gap oxide of Ti, V, Nb, Ta, Mo or W, the gap in r²SCAN is typically 0 to 15% below the measured edge of absorption, by our tests."], "values": {"filled_shells": {"Ba 5p": {"electrons_per_atom": 5.9, "centre_eV": -10.62, "lower_mark_eV": -10.8, "upper_mark_eV": -9.9}, "Y 4d": {"electrons_per_atom": 1.3, "centre_eV": -2.27, "lower_mark_eV": -5.6, "upper_mark_eV": -0.9}, "Nb 4d": {"electrons_per_atom": 2.6, "centre_eV": -3.12, "lower_mark_eV": -3.8, "upper_mark_eV": -2.6}, "O 2p": {"electrons_per_atom": 5.1, "centre_eV": -1.59, "lower_mark_eV": -3.4, "upper_mark_eV": -0.4}}, "shares_within_0.3_eV_of_the_valence_band_top_percent": {"O 2p": 96, "Ba 5d": 2, "the rest": 2}, "shares_within_0.3_eV_of_the_conduction_band_bottom_percent": {"Nb 4d": 61, "Y 4d": 20, "O 2p": 9, "Ba 5d": 7, "the rest": 2}, "shares_of_the_highest_filled_state_percent": {"O 2p": 96, "Ba 5d": 3, "the rest": 1}, "shares_of_the_lowest_empty_state_percent": {"Nb 4d": 66, "Y 4d": 21, "Ba 5d": 7, "O 2p": 4, "the rest": 2}}, "structure": {"cell": {"a": 10.343, "b": 5.973, "c": 5.992, "beta": 125.34}, "sites": [["Ba", "4i", 0.2497, 0, 0.7487], ["Y", "2a", 0, 0, 0], ["Nb", "2d", 0, 0.5, 0.5], ["O", "4i", 0.2646, 0, 0.2274], ["O", "8j", 0.0191, 0.2639, 0.2841]], "relaxed_in": "r²SCAN", "starting_structure": "a calculated one from the Alexandria database"}, "ground_state": {"method": "r²SCAN", "program": "our DFT code", "energy_above_hull_meV_per_atom": 0, "magnetic_order": "none"}, "notes_on_the_results": {"notes": ["The highest energy at which Ba 5p holds most of the states is −10.37 eV, and the next band begins 6.40 eV above that."]}, "run_times": {"this_property": ["Our DFT code, r²SCAN single point with density of states, 2 runs (10 atoms, 6×6×6 k-mesh, 13×13×13 k-mesh for the density of states): 31 to 32 s each on 16 vCPUs (AMD EPYC).", "Of these, the runs added for the analysis of the shells (methods run: r²SCAN) used 8.5 vCPU-minutes.", "Of these, the runs added for the analysis of the band edges (methods run: r²SCAN) used 8.3 vCPU-minutes.", "A calculation may also rest on runs that weren't added for it."]}}